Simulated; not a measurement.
{"formula": "SrRuPdSn2", "space_group": "P4/nmm", "property": "Mössbauer parameters", "of": {"nucleus": "99Ru"}, "method": {"name": "r²SCAN", "program": "dft", "known_error": "In our tests its isomer shifts missed 11 measured ones by 0.06 mm/s on average, of a range of 1.9."}, "notes": ["The parameters are for atoms at rest. Velocities are for the γ ray of 89.4 keV. The coupling is eQVzz, for the excited level's tabulated quadrupole moment Q of +231 mb (Stone, IAEA, INDC(NDS)-0833, 2021).", "The isomer shift is against Ru metal, from the density at the nucleus by a straight line that is fitted to the measured shifts of 11 sites. Four of those are complex ions, which we calculated in salts of our own choice. We haven't compared this nucleus's calculated couplings with measured ones.", "Spin–orbit coupling is left out, which can move the gradients at and beside Sn. In our tests it moved some heavy elements' by next to nothing, and Bi's in Bi₂Se₃ by over half."], "structure": {"origin_choice": 2, "cell": {"a": 4.611, "c": 10.754}, "sites": [["Sr", "2c", 0.25, 0.25, 0.233], ["Ru", "2a", 0.75, 0.25, 0], ["Pd", "2c", 0.25, 0.25, 0.6313], ["Sn", "2b", 0.75, 0.25, 0.5], ["Sn", "2c", 0.25, 0.25, 0.8849]], "relaxed_in": "r²SCAN", "starting_structure": "a calculated one from the Open Quantum Materials Database"}, "values": {"sites": {"Ru": {"isomer_shift_mm_per_s": -0.6, "quadrupole_coupling_mm_per_s": 0.42, "Vzz_1e21_V_per_m2": 5.47, "asymmetry": 0, "Vzz_axis": "along c"}}}, "ground_state": {"method": "r²SCAN", "program": "dft", "energy_above_hull_meV_per_atom": 71, "magnetic_order": "none"}, "notes_on_the_results": {"notes": ["By Löwdin's projections, Ru's d orbitals hold 7.62 electrons, and dxy + dx²−y² − (dxz + dyz)/2 − dz² is −0.23, with z along the axis of Vzz. These counts move charge from anions to cations, so they compare only between sites with like neighbours, and to about 0.03 electron. A positive imbalance makes Vzz more positive, but uneven p orbitals, which aren't counted, often outweigh it."]}, "run_times": {"this_property": ["r²SCAN single point with electric field gradients (10 atoms, 1,690 k-points): 12 s on 16 vCPUs (AMD EPYC).", "r²SCAN single point with electric field gradients (10 atoms, 784 k-points): 59 s on 4 vCPUs (Intel Xeon).", "r²SCAN single point (10 atoms, 384 k-points): 58 s on 4 vCPUs (Intel Xeon).", "Together these used 11 vCPU-minutes."]}}